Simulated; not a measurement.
{"formula": "YZrCu", "space_group": "Cmcm", "property": "electric field gradients and quadrupole couplings", "method": {"name": "r²SCAN", "program": "dft", "known_error": "In our tests on 74 crystals, 83 quadrupole couplings of various elements lay typically 10% from the measured ones, and within 25% four times in five, though small ones can be far off."}, "notes": ["The gradients are for atoms at rest. Vzz is the tensor's principal value of largest size. A coupling is the size of eQVzz/h, for the isotope's tabulated quadrupole moment Q (Stone, IAEA, INDC(NDS)-0833, 2021)."], "caution": "Some of these results are doubtful; see the notes after them.", "structure": {"cell": {"a": 3.418, "b": 15.449, "c": 4.951}, "sites": [["Y", "4c", 0, 0.0789, 0.25], ["Zr", "4c", 0, 0.7744, 0.25], ["Cu", "4c", 0, 0.4114, 0.25]], "relaxed_in": "r²SCAN", "starting_structure": "a calculated one from the Alexandria database"}, "values": {"sites": {"Y": {"Vzz_1e21_V_per_m2": 3.17, "asymmetry": 0.81}, "Zr": {"Vzz_1e21_V_per_m2": 7.16, "asymmetry": 0.74, "isotope": "91Zr", "quadrupole_coupling_size_MHz": 30.5, "highest_NQR_line_MHz": 8.41}, "Cu": {"Vzz_1e21_V_per_m2": -0.49, "asymmetry": 0.88, "Vzz_axis": "along a", "isotope": "63Cu", "quadrupole_coupling_size_MHz": 2.61, "highest_NQR_line_MHz": 1.46}}}, "ground_state": {"method": "r²SCAN", "program": "dft", "energy_above_hull_meV_per_atom": 52, "magnetic_order": "none"}, "notes_on_the_results": {"notes": ["At Cu, a coarser mesh of k-points changes the gradient by 5%.", "By Löwdin's projections, Cu's d orbitals hold 9.68 electrons, and dxy + dx²−y² − (dxz + dyz)/2 − dz² is 0.00, with z along the axis of Vzz. These counts move charge from anions to cations, so they compare only between sites with like neighbours, and to about 0.03 electron. A positive imbalance makes Vzz more positive, but uneven p orbitals, which aren't counted, often outweigh it.", "At Y and Zr, a coarser mesh of k-points may change the gradient by up to a quarter, or by 0.04 × 10²¹ V/m² where it is small.", "Where the asymmetry is near 1, Vzz's sign and axis say little."]}, "run_times": {"this_property": ["r²SCAN single point with electric field gradients, 2 runs (6 atoms): 12 s (1,620 k-points) and 24 s (3,240 k-points) on 16 vCPUs (AMD EPYC).", "r²SCAN single point (6 atoms, 750 k-points): 29 s on 4 vCPUs (AMD EPYC).", "Together these used 12 vCPU-minutes."]}}